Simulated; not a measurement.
{"formula": "K2AsHF6", "space_group": "P1", "property": "spin–orbit splittings at the band edges", "method": {"name": "r²SCAN with spin–orbit coupling", "program": "dft", "known_error": "In our tests on 11 semiconductors with no atom heavier than tellurium, r²SCAN's split-off energies were typically 5% under the measured ones (in Carrier and Wei, arXiv:cond-mat/0403409), while its gaps are usually too narrow, and its spin splittings have had only one test against measurement (Sakano et al., arXiv:1205.3005)."}, "notes": ["The bands, and so the gap, were made self-consistent with spin–orbit coupling, with no atom moved.", "Coordinates of k are in the reciprocal axes of the conventional cell.", "The remaining notes are on the crystal's structure and ground state.", "The gap of a halide in r²SCAN is typically 25 to 35% too narrow, by our tests."], "caution": "The crystal's structure or ground state is in some doubt; see the notes after the results.", "values": {"r²SCAN_gap_without_the_coupling_eV": 5.45, "r²SCAN_gap_with_the_coupling_eV": 5.45, "valence_top_at": "zone-boundary point k = (0.5, 0, 0.5)", "conduction_bottom_at": "near k = (0.48, 0.47, 0.42)", "valence_spin_splitting_meV": 0, "valence_spin_splitting_coefficient_α_eV_Å": "under 0.05", "conduction_spin_splitting_meV": 11, "conduction_spin_splitting_coefficient_α_eV_Å": 0.13}, "structure": {"cell": {"a": 4.95, "b": 6.717, "c": 6.278, "alpha": 66.17, "beta": 66.6, "gamma": 71.34}, "sites": [["K", "1a", 0, 0, 0], ["K", "1a", 0.4536, 0.539, 0.6371], ["As", "1a", 0.2083, 0.2772, 0.3109], ["H", "1a", 0.5748, 0.6553, 0.092], ["F", "1a", 0.0563, 0.3619, 0.6126], ["F", "1a", 0.1641, 0.9981, 0.5073], ["F", "1a", 0.4133, 0.1639, 0.0372], ["F", "1a", 0.3979, 0.6286, 1.0179], ["F", "1a", 0.5659, 0.2257, 0.3426], ["F", "1a", 0.7168, 0.6796, 0.1651]], "relaxed_in": "r²SCAN", "starting_structure": "a calculated one from the Alexandria database"}, "ground_state": {"method": "r²SCAN", "program": "dft", "energy_above_hull_meV_per_atom": 29, "magnetic_order": "none"}, "notes_on_the_results": {"notes": ["Without the coupling, neither edge is a threefold level that lies clear of the other bands, so no split-off energy is given.", "Spins at the valence edge: the band's two branches lie within 1 meV of each other. Near the zone-boundary point k = (0.5, 0, 0.5) they have no splitting that is linear in k, or one with a coefficient under 0.05 eV Å. The fit gives about 0.011, which is too small to be resolved here.", "Spins at the conduction edge: the band's two branches lie 11 meV apart. The edge lies 0.084 Å⁻¹ from the zone-boundary point k = (0.5, 0.5, 0.5), where time reversal makes them meet, and 1.9 meV lower than the band there. Near that point they part by 2αk, with a linear coefficient α of 0.13 eV Å roughly along [3 0 1] and next to nothing across it. The edge's offset is partly in a direction with less splitting, and parts the levels only as 0.042 Å⁻¹ would at the largest α. The spins keep mostly to one axis, roughly along [2 −1 −3]. Their component along it makes up 100% of their squared length, with each direction of k weighted by its splitting squared. Rashba's pattern makes up 48% of the spins' squared length, with the same weights.", "The remaining notes are on the crystal's structure and ground state.", "The crystal's relaxation moved far from the starting structure.", "Started from a learned potential's guess instead, DFT relaxes the crystal into another form, with space group P1 and 16.17 Å³ per atom, which is 6 meV per atom lower, and which the energy above the hull doesn't count."]}, "run_times": {"this_property": ["r²SCAN+SOC single point with band energies (10 atoms, 60 k-points, with a search for the band edges over many further k-points): 38 s on 16 vCPUs (Intel Xeon)."]}}